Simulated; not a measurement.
{"formula": "ThSb", "space_group": "Pm-3m", "property": "relaxed structure and formation energy", "method": {"name": "r²SCAN+rVV10", "program": "our DFT code"}, "notes": ["A learned potential took the relaxation's first steps, and DFT finished it. No distortion of lower symmetry was looked for, except any that an order of spins or orbitals brings, so the crystal may be unstable against one.", "The values with spin–orbit coupling rest on a further run, with no atom moved and the spins started along c. All the others leave it out. In our tests on ThN and ThTe, the coupling raised the formation energy by 0.01 eV per atom in our DFT code, but by 0.06 and 0.03 in VASP.", "The hull is built from a list of measured and predicted phases of these elements, in the same method. Most of those were relaxed by a learned potential and then loosely by DFT, which in a few left the potential's cell as it was.", "In our tests the cohesive energies of Th to Cm missed by up to 1 eV per atom.", "The states at the Fermi level are averaged over about 0.1 eV.", "The formation energy is relative to fcc Th and rhombohedral Sb.", "A real form can lie above another if it is made at high pressure or temperature. DFT can also misrank two forms, as r²SCAN puts rutile above anatase, and hcp Co above bcc.", "Thorium has no stable isotope, so this crystal is radioactive."], "caution": "Some of these results are doubtful; see the notes after them.", "structure": {"cell": {"a": 3.858}, "sites": [["Th", "1a", 0, 0, 0], ["Sb", "1b", 0.5, 0.5, 0.5]], "relaxed_in": "r²SCAN+rVV10", "before_relaxation": {"source": "a calculated one from the Materials Project", "space_group": "Pm-3m", "cell": {"a": 3.861}, "sites": [["Th", "1a", 0, 0, 0], ["Sb", "1b", 0.5, 0.5, 0.5]]}}, "values": {"formation_energy_eV_per_atom": -0.948, "energy_above_hull_meV_per_atom": 137, "cohesive_energy_eV_per_atom": 5.52, "band_gap_eV": 0.0, "states_at_fermi_level_per_eV_per_atom": 0.52, "unenhanced_sommerfeld_coefficient_mJ_per_K2_per_mol_of_atoms": 1.21, "density_g_per_cm3": 10.23, "volume_Å3_per_atom": 28.7, "magnetic_order": "ferromagnetic", "kind_of_order_is_decided_in_this_method": false, "net_moment_μB_per_formula_unit": 0.69, "formation_energy_with_spin_orbit_eV_per_atom": -0.947, "band_gap_with_spin_orbit_eV": 0.0, "states_at_fermi_level_with_spin_orbit_per_eV_per_atom": 0.55, "dimensions_of_bonding": 3, "is_polar": false, "nearest_neighbours_Å": {"Th–Sb": 3.34}, "neighbours": {"Th": "8 Sb at 3.34 Å and 6 Th at 3.86 Å", "Sb": "8 Th at 3.34 Å [cube]"}, "shortest_distances_of_other_pairs_Å": {"Sb–Sb": 3.86}, "lowest_mixture_of_other_formulas": [{"formula": "Th5Sb4", "space_group": "P6_3/mcm", "share_of_atoms": 0.562, "formation_energy_eV_per_atom": -0.981, "structure_is_by_analogy": true}, {"formula": "Th3Sb4", "space_group": "I-43d", "share_of_atoms": 0.438, "formation_energy_eV_per_atom": -1.115, "structure_is_from": "the Materials Project"}], "energy_above_that_mixture_meV_per_atom": 92}, "measured": ["Measured on ThSb (Fm-3m): volume 31.52 Å³/atom (diffraction)."], "notes_on_the_results": {"notes": ["The crystal lies 137 meV per atom above another structure of this formula, a measured one (COD 9008745) in space group Fm-3m. That structure has a formation energy of −1.085 eV per atom and 32.0 Å³ per atom, and is listed with 2 atoms in its primitive cell. On its own mesh of k-points, that structure's gap is zero in r²SCAN+rVV10.", "The relaxed crystal is itself among the listed phases, one from the Materials Project, and the Materials Project or the COD lists a sample in its space group.", "The magnetic order is undecided, since the lowest states are too close to rank with confidence. DFT often gives a metal weak moments that the real one lacks, so this one's may not be real."], "on_the_method": {"known_error": "On compounds with a large volume per atom in our tests, it missed measured formation enthalpies by 0.06 eV per atom and volumes by 1.7% on average. Its competing phases and elements may have used any of our builds. Put on one zero, their energies agreed within 0.13 meV per atom in nine of ten, but about one magnetic run in fifty ended in another state."}}, "run_times": {"relaxation_and_ground_state": ["Our DFT code, r²SCAN+rVV10 single point, 8 runs: from 5 s (2 atoms, 256 k-points, spin-polarised) to 14 s (4 atoms, 864 k-points, spin-polarised, light settings) on 4 vCPUs (AMD EPYC), summing to 64 s.", "Our DFT code, r²SCAN+rVV10 single point (8 atoms, 432 k-points, spin-polarised, light settings): 12 s on 16 vCPUs (AMD EPYC).", "Our DFT code, r²SCAN+rVV10 relaxation, 3 runs (2 atoms, 4 steps): from 9 s (1,458 k-points) to 13 s (3,456 k-points) on 4 vCPUs (AMD EPYC), summing to 35 s.", "Our DFT code, r²SCAN+rVV10 relaxation, 4 runs (spin-polarised): from 9 s (2 atoms, 3,456 k-points, 3 steps) to 73 s (8 atoms, 864 k-points, 6 steps) on 16 vCPUs, summing to 1.9 min.", "Our DFT code, r²SCAN+rVV10 single point with band energies (2 atoms, 3,456 k-points, bands at 140 k-points, spin-polarised): 20 s on 4 vCPUs (AMD EPYC).", "Our DFT code, r²SCAN+rVV10 single point with density of states (2 atoms, 2,916 k-points, spin-polarised): 16 s on 4 vCPUs (AMD EPYC).", "Our DFT code, r²SCAN+rVV10+SOC single point with density of states (2 atoms, 2,916 k-points): 33 s on 16 vCPUs (AMD EPYC).", "Together these used 52 vCPU-minutes."]}}